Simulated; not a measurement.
{"material": "an amorphous solid of 70.1% TeO₂, 24.9% WO₃, 5.0% ZrO₂ by moles", "nominal_atomic_percent": {"O": 69.22, "Te": 21.57, "W": 7.67, "Zr": 1.54}, "how_its_cells_were_made": "The learned potential PET-MAD-S 1.6 cooled 6 melts of about 100 atoms (starting temperature 2700 to 3000 K) at 59 to 67 K/ps, with its pressure corrected to DFT's, to 45% of their starting temperature, and then to 300 K in a few ps. VASP, in r²SCAN+rVV10 without spin, then relaxed each glass's atoms and volume at 0 K. Springs kept the hot anions from pairing. So fast a quench leaves more disorder than a real glass has, and the composition may really crystallise or unmix.", "cell": "Number 4 of 6. One cell's values scatter about the glass's.", "atoms_in_the_cell": {"O": 70, "Te": 22, "W": 8, "Zr": 1}, "structure": {"method": "A learned potential's quench, last relaxed in r²SCAN+rVV10 by our DFT code.", "cubic_cell_side_angstrom": 11.599, "positions_angstrom": {"O": [[3.8, 8.8, 5.8], [8.1, 5.01, 10.84], [0.37, 5.53, 11.46], [9.22, 7.27, 7.8], [1.17, 2.6, 4.12], [2.67, 6.36, 4.92], [8.99, 10.56, 5.23], [10.81, 4.98, 2.21], [11.55, 2.48, 1.64], [4.85, 10.74, 7.47], [8.68, 2.5, 10.61], [6.55, 8.68, 7.25], [8.25, 0.58, 7.87], [2.52, 10.12, 10.25], [5.43, 2.12, 5.41], [4.31, 1.61, 7.81], [6.34, 1.0, 9.79], [5.29, 6.58, 6.25], [2.05, 10.37, 1.89], [4.77, 11.48, 0.18], [6.76, 6.34, 3.73], [0.17, 8.68, 8.86], [6.65, 6.3, 8.4], [9.76, 0.15, 1.74], [5.44, 10.1, 2.43], [7.37, 11.01, 1.09], [5.74, 1.2, 2.73], [7.12, 8.53, 0.8], [2.56, 3.9, 6.64], [7.95, 7.51, 10.29], [4.59, 4.79, 4.41], [0.16, 7.29, 5.91], [3.32, 4.87, 0.27], [9.67, 5.3, 6.11], [11.21, 3.13, 6.8], [11.5, 2.06, 10.62], [3.02, 0.61, 5.57], [1.67, 4.61, 9.29], [5.61, 6.43, 11.19], [11.02, 9.58, 2.22], [5.05, 3.58, 1.67], [2.52, 7.53, 1.46], [11.26, 0.01, 4.01], [8.55, 9.36, 2.89], [8.58, 7.67, 5.14], [1.35, 9.62, 6.56], [7.32, 4.8, 5.85], [11.16, 0.26, 6.62], [6.35, 10.06, 10.25], [0.24, 11.06, 8.87], [1.58, 8.62, 4.01], [9.97, 2.93, 3.86], [2.38, 7.16, 7.46], [5.55, 11.07, 5.0], [3.68, 2.69, 3.53], [1.6, 2.06, 8.49], [11.6, 10.81, 11.58], [4.54, 8.64, 0.34], [8.41, 9.63, 8.72], [0.69, 8.17, 11.15], [9.64, 7.0, 0.53], [10.09, 7.13, 3.2], [7.2, 3.7, 8.47], [10.58, 3.91, 9.22], [0.44, 4.87, 4.78], [9.01, 11.56, 10.45], [4.71, 6.33, 2.08], [3.84, 2.24, 10.51], [2.89, 6.89, 10.44], [2.06, 4.51, 2.55]], "Te": [[11.21, 6.72, 1.54], [4.96, 6.67, 4.32], [2.89, 8.96, 2.73], [1.1, 6.47, 9.94], [6.04, 4.97, 7.2], [11.25, 2.12, 8.51], [11.29, 9.92, 7.41], [6.58, 11.24, 3.42], [7.55, 6.65, 0.39], [9.93, 0.59, 5.23], [7.08, 3.48, 10.32], [11.43, 5.05, 6.58], [2.93, 3.46, 8.48], [0.14, 11.4, 2.05], [4.42, 0.59, 9.95], [8.51, 5.82, 4.56], [9.09, 10.07, 1.12], [5.59, 3.0, 3.52], [3.14, 3.33, 1.47], [4.65, 8.85, 7.47], [9.92, 8.82, 4.17], [10.4, 3.49, 11.11]], "W": [[1.87, 7.8, 5.9], [5.8, 9.92, 0.43], [0.82, 9.82, 10.32], [7.76, 11.33, 9.3], [11.47, 3.42, 3.14], [7.81, 7.87, 8.51], [4.57, 0.68, 6.23], [3.98, 6.61, 0.48]], "Zr": [[2.51, 4.2, 4.64]]}}, "density": {"method": "The volume that VASP's r²SCAN+rVV10 gave after the learned potential's quench.", "known_error": "It was 4% from the measured density (root mean square) in 45 oxide glasses and dense films.", "g_per_cm3": 5.84}, "thermal_conductivity": {"method": "Calculated by the harmonic theory of Allen and Feldman, in r²SCAN+rVV10 without spin, by our plane-wave PAW DFT code. That relaxed the cell's atoms again at its volume, to 0.003 eV/Å, and found its force constants by perturbation theory, at 500 eV and Γ. They were interpolated to 4×4×4 wavevectors, with the long-ranged forces of the Born charges. A mode's diffusivity sums its couplings to the others by the heat flux, and we gave that sum's delta function a Gaussian's standard deviation of 0.97 meV, which is four spacings of the lower half of the modes. The modes have Bose–Einstein statistics, and the structure is frozen at every temperature. Anharmonicity, the long free paths of sound waves, any electrons' heat and a film's interfaces are left out.", "known_error": "It usually reads low, and it failed its check on films. For about 55 bulk oxide glasses at room temperature, it gave a median 0.8 of the measured value, and 0.65 to 1.1 for eight in ten. About a quarter of those were measured as diffusivities, which we multiplied by our own heat capacities. For 19 oxide and nitride films the median was 0.8 too, but that range was 0.5 to 1.6, and it predicted the changes between one laboratory's films no better than assuming none. In–Zn and In–Ga–Zn oxides read 0.45 to 0.75, and no oxide of Hf or Zr could be checked. Other temperatures are nearly unchecked, and the cold values can be much lower still, as Si₃N₄'s was at 100 K.", "cautions": ["Some of these results are doubtful; see the notes after them."], "at_300_k_w_per_m_k": 0.485, "along_x_y_and_z_at_300_k_w_per_m_k": [0.44, 0.487, 0.527], "by_temperature_w_per_m_k": {"100 K": 0.267, "150 K": 0.348, "200 K": 0.407, "250 K": 0.451, "300 K": 0.485, "400 K": 0.528, "500 K": 0.553, "600 K": 0.568}, "notes_on_the_results": {"cautions": ["In this cell, some interpolated modes away from Γ are imaginary, and are left out."]}}, "dielectric_response": {"method": "Perturbation theory in r²SCAN+rVV10 by our DFT code, on a shifted 2×2×2 mesh, with the ions' part from the harmonic modes at Γ. One soft mode can dominate that part in a cell.", "known_error": "These weren't themselves checked against measurements. In 356 oxide cells both constants were a median 2% above those of a method in VASP, whose static constant erred by about 25% against measured oxides. That one was 1.6 to 1.8 times too high for five of nine films with much La or Zr, and only 0.4 to 0.6 of the four highest measured constants, those of Nb₂O₅, SrTa₂O₆, LaLuO₃ and a bismuth borate.", "electronic_dielectric_constant": 4.47, "static_dielectric_constant": 21.9, "mean_born_charges_e": {"O": -2.2, "Te": 4.57, "W": 6.04, "Zr": 5.08}}, "run_times": ["r²SCAN+rVV10 relaxation, perturbation theory with a field and Allen–Feldman sums in our DFT code (101 atoms): 775 s on 16 vCPUs (AMD EPYC)."]}